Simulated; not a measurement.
{"formula": "AgAl2", "space_group": "Pmmn", "property": "optical response and colour of a metal", "method": {"name": "r²SCAN", "program": "dft", "known_error": "In our tests on 21 metals, its reflectance near 633 nm missed the measured one by 4 percentage points in the median, but by 19 to 28 in copper, TiN and AuAl₂, and in an earlier test by 38 in VN."}, "notes": ["The spectrum is that of independent particles, without local fields or spin–orbit coupling. The free electrons' damping isn't calculated, but taken as 0.1 eV. The transitions between bands are smeared by 0.1 eV, and their lifetimes, which would smooth peaks and dips, are left out.", "A reflectance is a flat surface's at normal incidence, and the colour is that of its mirror reflection in daylight. They and ε are means over polarisations. The film is free-standing and has that mean ε, and the sunlight is AM1.5G. The sphere is far smaller than the wavelength, and a value for a range is a mean over photon energy. The dip is the lowest clear local minimum from 390 to 750 nm, and its place is only rough.", "r²SCAN puts the filled d bands of Ag too high, so any transitions from them begin too low, in a true metal by some tenths of an eV.", "The lowest plasmon is taken as the first energy at which ε₁ rises through zero with an ε₂ under 2, or under 5 if that zero is sharp. The strongest peak of energy loss can lie far higher. Over 8 eV ε₁ often grazes zero, so the plasmon can be many eV wide, and another zero could have counted. Its energy hasn't been tested against measurement."], "caution": "The crystal's structure or ground state is in some doubt; see the notes after the results.", "values": {"unscreened_plasma_energy_of_free_electrons_eV": 8.53, "least_unscreened_plasma_energy_over_polarisations_eV": 7.87, "polarisation_of_plasmon_and_onset": "along b", "lowest_plasmon_eV": 14.61, "interband_onset_eV": null, "reflectance_percent": {"450 nm": 78, "550 nm": 76, "633 nm": 80, "650 nm": 81}, "permittivity_at_633_nm": {"ε1": -28, "ε2": 22}, "dip_in_reflectance": {"wavelength_nm": 550, "reflectance_percent": 76}, "interband_ε2": {"0.5 eV": 92, "0.75 eV": 87, "1 eV": 69, "1.25 eV": 45, "1.5 eV": 30, "2 eV": 20, "3 eV": 12, "5 eV": 2.7}, "plasmonic_quality_−ε1/ε2_at_633_nm": 1.3, "colour_CIELAB": {"L*": 90, "a*": 2, "b*": -1, "C*": 3}, "sunlight_absorbed_by_an_opaque_piece_percent": 17, "daylight_through_a_10_nm_film_percent": 15, "width_of_hyperbolic_range_eV": 0.0, "absorption_of_a_small_sphere_in_water_um2_per_um3": {"400 to 700 nm": 7.1, "700 to 1350 nm": 1.6}, "mean_interband_ε2_from_800_to_2500_nm": 63}, "structure": {"origin_choice": 2, "cell": {"a": 2.914, "b": 4.005, "c": 8.366}, "sites": [["Ag", "2a", 0.25, 0.25, 0.0931], ["Al", "2a", 0.25, 0.25, 0.4219], ["Al", "2a", 0.25, 0.25, 0.7531]], "relaxed_in": "r²SCAN", "starting_structure": "a calculated one from the Alexandria database"}, "ground_state": {"method": "r²SCAN", "program": "dft", "energy_above_hull_meV_per_atom": 16, "magnetic_order": "none"}, "notes_on_the_results": {"notes": ["The free electrons' plasma energy is 8.53 eV (7.9 along a, 9.3 along b and 8.3 along c). The plasmon is given for light polarised along b, where the crystal conducts best. With the transitions between bands, the lowest plasmon lies at 14.61 eV, where that polarisation's ε₁ rises through zero and ε₂, with the free electrons' part, is 0.73.", "For light polarised along b, the ε₂ of the transitions between bands is already over 1 at 0.3 eV, the lowest energy that is looked at, so no onset is given. A clear window, in which it stays under 1 just above the plasmon, is looked for only where the plasmon lies under 5 eV.", "At 633 nm, by axis, ε is −29 + 22i along a, −36 + 22i along b and −20 + 21i along c. Depending on the polarisation, it reflects 81% along a, 85% along b and 75% along c, a contrast of 10 points.", "The absorption of a small sphere of it in water has no strong, clear peak between 0.5 and 5 eV, but rises to 113 μm² per μm³ by 5 eV. The sphere's plasmon needs ε₁ near −3.5 and a small ε₂.", "The remaining notes are on the crystal's structure and ground state.", "Another structure of this formula, one from Alexandria in space group P-3m1, lies 13 meV per atom below the crystal."]}, "run_times": {"this_property": ["r²SCAN single point with independent-particle optics (6 atoms, 616 k-points, 308-point k-mesh for the optics, 58 bands, k·p interpolation between the k-points): 51 s on 4 vCPUs (AMD EPYC)."]}}